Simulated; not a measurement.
{"formula": "GdAlO3", "space_group": "Pnma", "property": "relaxed structure and ground state", "method": {"name": "PBE+D3", "program": "dft", "in_general": "The crystal is relaxed with density functional theory in a plane-wave PAW code, using PBE+D3, with spin. That is PBE, a GGA functional, with the D3(BJ) correction for dispersion forces. DFT starts from a learned potential's guess (PET-MAD or PET-OMat) where that lies near the starting structure, and from the starting structure too where the guess goes far. A few collinear magnetic orders are tried wherever a moment survives, and the relaxation keeps the starting symmetry unless such an order lowers it. All this is at 0 K, for perfectly ordered crystals, without zero-point energy, spin–orbit coupling or a Hubbard U."}, "values": {"volume_Å3_per_atom": 10.41, "density_g_per_cm3": 7.41, "formation_energy_eV_per_atom": -3.368, "band_gap_eV": 3.42, "least_direct_gap_eV": 3.43, "magnetic_order": "antiferromagnetic", "net_spin_moment_μB_per_formula_unit": 0.0, "largest_atomic_spin_moment_μB": 6.8}, "structure": {"cell": {"a": 5.321, "b": 7.453, "c": 5.248}, "sites": [["Gd", "4c", 0.042, 0.25, 0.4906], ["Al", "4a", 0, 0, 0], ["O", "4c", 0.484, 0.25, 0.5763], ["O", "8d", 0.2126, 0.5404, 0.713]], "relaxed_in": "PBE+D3", "starting_structure": "a measured one from the Crystallography Open Database", "before_relaxation": {"space_group": "Pnma", "cell": {"a": 5.305, "b": 7.449, "c": 5.254}, "sites": [["Gd", "4c", 0.0378, 0.25, 0.4919], ["Al", "4a", 0, 0, 0], ["O", "4c", 0.4861, 0.25, 0.5721], ["O", "8d", 0.215, 0.5382, 0.7153]]}}, "measured": ["Measured at 295 K: a = 5.305 Å, b = 7.449 Å and c = 5.254 Å (Acta Crystallographica C, 2004; COD 2014561). The relaxed volume is 0.2% larger. In the measured cell, the relaxed fractional coordinates put every atom within 0.03 Å of its measured place."], "notes_on_the_results": {"notes": ["Relaxed GdAlO₃: space group Pnma, 20 atoms in the primitive cell, 10.41 Å³ per atom, 7.41 g/cm³", "Neighbours: Gd has 10 O (8 at 2.29 to 2.62 and 2 at 2.99 to 3.00 Å) [2 more O at 3.19 Å]. Al has 6 O (4 at 1.91 and 2 at 1.92 Å) [AlO₆ octahedron]. O1 has 2 Al at 1.91 Å (155° apart) and 4 Gd (2 at 2.29 to 2.39 and 2 at 2.99 to 3.00 Å). O2 has 2 Al at 1.91 and 1.92 Å (155° apart) and 3 Gd (1 at 2.33, 1 at 2.50 and 1 at 2.62 Å). The shortest Gd–Al distance is 3.07 Å, Gd–Gd 3.67 Å and Al–Al 3.73 Å.", "Formation energy: −3.368 eV per atom, from hcp Gd (space group P6_3/mmc, antiferromagnetic in PBE+D3, unlike the real metal), fcc Al (space group Fm-3m) and O₂ molecules.", "Magnetism: antiferromagnetic, with no net moment. Spins are opposed in all of the Gd–Gd pairs at 3.67 Å and in all at 3.75 Å. The spins form alternating (110) layers, 2.2 Å apart. The pairs that O bridges at over 140° are Gd–O–Gd at 5.07 to 5.32 Å (161 to 166°), all parallel. The moments within atomic spheres, whose radii are about 0.4 of each atom's shortest bond and so grow with it, are Gd ±6.80 μB.", "This is the lowest state found from 13 collinear starts. On the structure relaxed from parallel spins, rougher runs with fewer k-points give the states these energies in meV per Gd, by the share of Gd–Gd pairs that are opposed: this order (all at 3.67 Å, all at 3.75 Å, none at 5.07 Å, none at 5.25 Å and none at 5.32 Å), −3.9; all at 3.67 Å, half at 3.75 Å, half at 5.07 Å, none at 5.25 Å and none at 5.32 Å, −3.2; half at 3.67 Å, all at 3.75 Å, half at 5.07 Å, all at 5.25 Å and all at 5.32 Å, −2.7; all at 3.67 Å, none at 3.75 Å, all at 5.07 Å, none at 5.25 Å and none at 5.32 Å, −2.6; parallel, 0. With the full k-points, and relaxed only where that promised a gain, this state lies 3.9 meV per Gd below parallel spins. This order promised next to none, so its structure is the one to which the parallel start relaxed. The list leaves out further states, from −2.4 up.", "Band gap (PBE+D3): 3.42 eV, indirect, from Γ to the zone-boundary point k = (0.5, 0, 0). The least direct gap is 3.43 eV, at Γ. Here k is in the reciprocal axes of the conventional cell."]}, "run_times": {"this_calculation": ["PBE+D3 single point, 16 runs (spin-polarised): from 16 s (20 atoms, 36 k-points, light settings) to 2.3 min (20 atoms, 200 k-points) on 4 vCPUs (Intel Xeon), summing to 9.6 min.", "PBE+D3 single point, 3 runs (spin-polarised): from 8 s (40 atoms, 16 k-points, light settings) to 23 s (20 atoms, 200 k-points) on 16 vCPUs (AMD EPYC), summing to 42 s.", "PBE+D3 relaxation (20 atoms, 54 k-points, spin-polarised, 5 steps): 13 s on 16 vCPUs (AMD EPYC).", "PBE+D3 single point with band energies, 3 runs (20 atoms, 200 k-points, spin-polarised): from 16 s (bands at 8 k-points) to 63 s (bands at 81 k-points) on 16 vCPUs, summing to 1.9 min.", "s-dftd3, D3 dispersion energies at several volumes (20 atoms): 1 s on 4 vCPUs (AMD EPYC).", "Together these used 83 vCPU-minutes."]}}